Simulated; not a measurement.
{"formula": "Ca3PbCl8", "space_group": "R-3m", "property": "orbital make-up of the electronic states", "method": {"name": "r²SCAN+rVV10, with Löwdin's projections of the states", "program": "our DFT code", "known_error": "In our tests on 61 crystals, our DFT code and VASP agreed within 0.05 eV on a centre and 1 point on a share nine times in ten, but another choice of orbitals often changes a share by 10 to 60% of itself, and typically moves a centre by 0.1 eV, or by 0.3 for an early metal's d and 0.7 for a metal's p."}, "notes": ["Our DFT code projects the states on free atoms' orbitals, made orthogonal by Löwdin's method, and our own script averages over energy, so counts and shares are approximate.", "A shell's centre is the mean energy of the middle 80% of its filled states, over all its element's atoms, and its marks are the means around their 10% and 90% points. Its count includes its share of the bonds, so a formally empty shell has one too.", "Energies are from the valence-band top, and states are counted down to −17 eV. A shell may have gaps between its marks, so its centre is a mean and needn't be a level. Weight in a distant band can pull a mark far out, and the centre too.", "The shares of the highest filled and the lowest empty state are means over any states that are degenerate with them. Those within 0.3 eV can differ, since a flatter band nearby can outweigh that state.", "The rest of the states lies in shells that aren't named, such as most elements' outer s, or in no orbital, as between the atoms. Most metals' empty p shells aren't projected on, so their neighbours' counts and shares take in part of that weight.", "The empty d shell of Ca is projected on for the shares, and not for the counts.", "The d shell of Ca is wide enough to take in part of the neighbours' states, so its weight in the filled states can be too high.", "These states are calculated without spin–orbit coupling, which would split Pb 6p.", "The remaining notes are on the crystal's structure and ground state.", "Without spin–orbit coupling, the gap in r²SCAN+rVV10 of a halide of Tl or Pb is typically about 10% too narrow.", "With spin–orbit coupling a gap in r²SCAN+rVV10 is usually too narrow, so it needn't be nearer the real one than the gap without."], "values": {"filled_shells": {"Pb 6s": {"electrons_per_atom": 2.0, "centre_eV": -5.7, "lower_mark_eV": -7.3, "upper_mark_eV": -0.2}, "Pb 6p": {"electrons_per_atom": 1.3, "centre_eV": null, "lower_mark_eV": null, "upper_mark_eV": -1.9}, "Cl 3p": {"electrons_per_atom": 5.7, "centre_eV": -1.79, "lower_mark_eV": -2.7, "upper_mark_eV": -0.9}}, "shares_within_0.3_eV_of_the_valence_band_top_percent": {"Cl 3p": 75, "Pb 6s": 21, "Ca 3d": 3, "the rest": 1}, "shares_within_0.3_eV_of_the_conduction_band_bottom_percent": {"Pb 6p": 74, "Cl 3p": 13, "Ca 3d": 3, "the rest": 10}, "shares_of_the_highest_filled_state_percent": {"Cl 3p": 76, "Pb 6s": 21, "Ca 3d": 2, "the rest": 1}, "shares_of_the_lowest_empty_state_percent": {"Pb 6p": 77, "Cl 3p": 11, "the rest": 11}}, "structure": {"cell": {"a": 8.379, "c": 16.567}, "sites": [["Ca", "9d", 0.5, 0, 0.5], ["Pb", "3b", 0, 0, 0.5], ["Cl", "6c", 0, 0, 0.2498], ["Cl", "18h", 0.1592, 0.8408, 0.0831]], "relaxed_in": "r²SCAN+rVV10", "starting_structure": "a calculated one from the Alexandria database"}, "ground_state": {"method": "r²SCAN+rVV10", "program": "our DFT code", "energy_above_hull_meV_per_atom": 44, "magnetic_order": "none"}, "notes_on_the_results": {"notes": ["Part of Pb 6p lies far down, among the s bands, which pull its lower mark down to −14.0 eV, and can pull its centre too, which comes out at −4.34 eV, so neither is given as a value."]}, "run_times": {"this_property": ["Our DFT code, r²SCAN+rVV10 single point with density of states, 2 runs (12 atoms, 4×4×4 k-mesh, 9×9×9 k-mesh for the density of states): 26 to 33 s each on 16 vCPUs (Intel Xeon).", "Of these, the runs added for the analysis of the shells (methods run: r²SCAN+rVV10) used 8.8 vCPU-minutes.", "Of these, the runs added for the analysis of the band edges (methods run: r²SCAN+rVV10) used 6.9 vCPU-minutes.", "A calculation may also rest on runs that weren't added for it."]}}